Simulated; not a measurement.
{"material": "Al0.75Sc0.25N with Zn on 4.17% of the cation sites and O on 4.17% of the anion sites, stress-free", "series": ["Wurtzites with 2 Zn on cation sites and 2 O on anion sites, in a cell of 48 formula units, stress-free: the host changes", "Al0.75Sc0.25N with 2 X on cation sites and 2 O on anion sites, in a cell of 48 formula units, stress-free: the element X changes", "Al0.75Sc0.25N with n Zn on cation sites and n O on anion sites, in a cell of 48 formula units, stress-free: the number n changes"], "method": "Plane-wave PAW DFT in our DFT code, with static nuclei, in a neutral periodic cell of 48 formula units, Al34Sc12Zn2N46O2. Structures were searched with the learned potential PET-MAD, which also proposed the steps, and relaxed on r²SCAN+rVV10's forces at the k-point (¼, ¼, ¼). Values in r²SCAN, PBEsol and LDA are each relaxed again in that functional, on its own lattice, and HSE06's are single points on the r²SCAN+rVV10 structures. Energies, gaps and charges are taken on four k-points that include Γ, after a search for lower electronic states, which also tries spin in the main method, and in the others if the gap is narrow. A gap is between the last filled and the first empty level there, a defect's included. The smooth cutoff is centred at 570 eV, or 510 eV in HSE06. The cell's size and c/a are free, and it keeps its hexagonal or cubic shape. The cations are in one fixed quasi-random arrangement. Coordinations are Hoppe's effective ones, with their weighted bond lengths. PET-MAD tried each compensating vacancy or guest anion on each site in turn, separately in each stress-free phase. The layered structure is the wurtzite's own cell, relaxed with each column's mean buckling held at zero, so it needn't be a minimum. Rock salt and zinc blende have a quasi-random arrangement of their own. Two cells' levels are lined up by the mean electrostatic potential at their N atoms. There is no vibrational, surface or interface energy.", "known_errors": ["The checks against measurements give mean differences, for r²SCAN+rVV10 unless another method is named. Our marks were set beforehand. A value's is in brackets, and changes between compositions or stresses have to be within 50% of their size, with 80% going the right way.", "The lattice constant a, against AlScN and GaScN films: 0.8% off on 13 values (mark 1%); the changes are 31% off; 9 of 9 go the right way. This met our marks.", "The ratio c/a, against AlScN, AlBN, GaScN and ZnMgO films: 0.9% off on 20 values (mark 1.5%); the changes are 33% off; 12 of 12 go the right way. This met our marks.", "The HSE06 gap, against AlScN, AlBN, AlYN and ZnMgO films: 12% off on 13 values (mark 10%); the changes are 39% off; 7 of 8 go the right way. This missed our marks.", "The dopant's share past which rock salt is lower than wurtzite, against where it first appears in films: 33% off on 4 values (mark 25%). This missed our marks. It's 49% against 35 to 40% in AlScN, 37% against 58% in ZnMgO, and 19% against 30% in AlCrN.", "Other dopants weren't checked, nor the effects of vacancies or strain.", "VASP's r²SCAN+rVV10 differs by 1% on 7 energies (of 339 meV per formula unit on average).", "In undoped crystals, on 33 energies (of 350 meV per formula unit on average), the differences from the RPA are 3% for r²SCAN+rVV10, 5% for r²SCAN, 9% for PBEsol, 6% for LDA and 4% for HSE06.", "A doped cell's stress-free phases are searched twice, the second time harder. So a lower form may remain.", "Another quasi-random arrangement of the dopants changed 36 energies between phases by 5% on average, and 27 meV per formula unit at most."], "energy_over_the_wurtzite_phase_meV_per_formula_unit": {"layered hexagonal (held flat)": {"r²SCAN+rVV10": 130.2, "r²SCAN": 140.8, "PBEsol": 93.5, "LDA": 85.6, "HSE06": 128.9, "methods_agree_on_the_sign": "yes"}, "rock salt": {"r²SCAN+rVV10": 178.1, "r²SCAN": 223.0, "PBEsol": 99.2, "LDA": 78.2, "HSE06": 185.3, "methods_agree_on_the_sign": "yes"}, "zinc blende": {"r²SCAN+rVV10": 96.7, "r²SCAN": 95.9, "PBEsol": 88.9, "LDA": 91.9, "HSE06": 100.7, "methods_agree_on_the_sign": "yes"}}, "lowest_of_these": {"r²SCAN+rVV10": "wurtzite", "r²SCAN": "wurtzite", "PBEsol": "wurtzite", "LDA": "wurtzite", "HSE06": "wurtzite"}, "changes": {"from": "AlN with Sc on 25% of the cation sites, stress-free", "the layered hexagonal (held flat) phase's energy over the wurtzite phase's, in meV per formula unit": {"r²SCAN+rVV10": 18.6, "r²SCAN": 18.5, "PBEsol": 18.7, "LDA": 19.2, "HSE06": 19.2, "methods_agree_on_the_sign": "yes"}, "the rock salt phase's energy over the wurtzite phase's, in meV per formula unit": {"r²SCAN+rVV10": 20.4, "r²SCAN": 20.6, "PBEsol": 24.7, "LDA": 24.8, "HSE06": 25.0, "methods_agree_on_the_sign": "yes"}, "the zinc blende phase's energy over the wurtzite phase's, in meV per formula unit": {"r²SCAN+rVV10": -3.1, "r²SCAN": -3.0, "PBEsol": -4.5, "LDA": -4.6, "HSE06": -3.0, "methods_agree_on_the_sign": "yes"}, "the wurtzite phase's gap, in eV": {"r²SCAN+rVV10": -0.39, "r²SCAN": -0.4, "PBEsol": -0.31, "LDA": -0.32, "HSE06": -0.32, "methods_agree_on_the_sign": "yes"}, "the wurtzite phase's last filled and first empty levels, in eV": {"HSE06": [0.29, -0.02]}}, "phases": {"wurtzite": {"search": "PET-MAD relaxed 171 starts, of which 171 kept this phase, and r²SCAN+rVV10 refined 18.", "r²SCAN+rVV10": {"a_A": 3.221, "c_A": 5.018, "c_over_a": 1.558, "mean_u": 0.3896, "least_and_most_buckling_of_a_column_A": [0.35, 0.64], "volume_per_cation_site_A3": 22.54, "by_element": {"Al": {"coordination": 4.0, "bond_A": 1.898, "bader_charge_e": 2.5}, "Sc": {"coordination": 4.0, "bond_A": 2.071, "bader_charge_e": 1.89}, "Zn": {"coordination": 3.7, "bond_A": 2.025, "bader_charge_e": 1.09}, "N": {"coordination": 3.8, "bond_A": 1.93, "bader_charge_e": -2.32}, "O": {"coordination": 3.3, "bond_A": 1.94, "bader_charge_e": -1.57}}}, "r²SCAN": {"a_A": 3.224, "c_A": 5.031}, "PBEsol": {"a_A": 3.226, "c_A": 5.012}, "LDA": {"a_A": 3.202, "c_A": 4.963}, "gap_eV": {"r²SCAN+rVV10": 3.54, "r²SCAN": 3.57, "PBEsol": 3.12, "LDA": 3.08, "HSE06": 4.49}, "lowest_sites_found": [{"what": "O", "bonded_sites": ["Al", "Sc", "Sc", "Zn"], "nearest_dopant_A": 1.9}, {"what": "O", "bonded_sites": ["Al", "Al", "Sc", "Zn"], "nearest_dopant_A": 1.9}]}, "layered hexagonal (held flat)": {"r²SCAN+rVV10": {"a_A": 3.396, "c_A": 4.27, "c_over_a": 1.257, "mean_u": 0.5, "least_and_most_buckling_of_a_column_A": [0.0, 0.0], "volume_per_cation_site_A3": 21.33, "by_element": {"Al": {"coordination": 4.5, "bond_A": 1.964, "bader_charge_e": 2.52}, "Sc": {"coordination": 4.9, "bond_A": 2.101, "bader_charge_e": 1.89}, "Zn": {"coordination": 4.6, "bond_A": 2.068, "bader_charge_e": 1.17}, "N": {"coordination": 4.5, "bond_A": 1.995, "bader_charge_e": -2.33}, "O": {"coordination": 4.0, "bond_A": 2.027, "bader_charge_e": -1.6}}}, "r²SCAN": {"a_A": 3.401, "c_A": 4.277}, "PBEsol": {"a_A": 3.404, "c_A": 4.26}, "LDA": {"a_A": 3.377, "c_A": 4.218}, "gap_eV": {"r²SCAN+rVV10": 2.19, "r²SCAN": 2.21, "PBEsol": 1.81, "LDA": 1.75, "HSE06": 3.06}, "last_filled_and_first_empty_levels'_shifts_from_the_wurtzite_phase_eV": {"HSE06": [0.99, -0.44]}}, "rock salt": {"search": "PET-MAD relaxed 171 starts, of which 171 kept this phase, and r²SCAN+rVV10 refined 18.", "r²SCAN+rVV10": {"a_A": 4.181, "volume_per_cation_site_A3": 18.27, "by_element": {"Al": {"coordination": 5.8, "bond_A": 2.054, "bader_charge_e": 2.53}, "Sc": {"coordination": 5.9, "bond_A": 2.153, "bader_charge_e": 1.9}, "Zn": {"coordination": 5.8, "bond_A": 2.136, "bader_charge_e": 1.19}, "N": {"coordination": 5.8, "bond_A": 2.076, "bader_charge_e": -2.34}, "O": {"coordination": 5.5, "bond_A": 2.122, "bader_charge_e": -1.65}}}, "r²SCAN": {"a_A": 4.187}, "PBEsol": {"a_A": 4.182}, "LDA": {"a_A": 4.146}, "gap_eV": {"r²SCAN+rVV10": 2.13, "r²SCAN": 2.16, "PBEsol": 1.67, "LDA": 1.59, "HSE06": 3.08}, "last_filled_and_first_empty_levels'_shifts_from_the_wurtzite_phase_eV": {"HSE06": [0.81, -0.59]}, "lowest_sites_found": [{"what": "O", "bonded_sites": ["Al", "Al", "Al", "Al", "Al", "Zn"], "nearest_dopant_A": 2.1}, {"what": "O", "bonded_sites": ["Al", "Al", "Sc", "Sc", "Sc", "Zn"], "nearest_dopant_A": 2.1}]}, "zinc blende": {"search": "PET-MAD relaxed 171 starts, of which 171 kept this phase, and r²SCAN+rVV10 refined 18.", "r²SCAN+rVV10": {"a_A": 4.496, "volume_per_cation_site_A3": 22.72, "by_element": {"Al": {"coordination": 4.0, "bond_A": 1.904, "bader_charge_e": 2.49}, "Sc": {"coordination": 4.0, "bond_A": 2.06, "bader_charge_e": 1.88}, "Zn": {"coordination": 3.7, "bond_A": 2.018, "bader_charge_e": 1.06}, "N": {"coordination": 3.9, "bond_A": 1.934, "bader_charge_e": -2.31}, "O": {"coordination": 3.4, "bond_A": 1.971, "bader_charge_e": -1.51}}}, "r²SCAN": {"a_A": 4.502}, "PBEsol": {"a_A": 4.5}, "LDA": {"a_A": 4.462}, "gap_eV": {"r²SCAN+rVV10": 3.11, "r²SCAN": 3.14, "PBEsol": 2.68, "LDA": 2.67, "HSE06": 3.91}, "last_filled_and_first_empty_levels'_shifts_from_the_wurtzite_phase_eV": {"HSE06": [-0.23, -0.81]}, "lowest_sites_found": [{"what": "O", "bonded_sites": ["Al", "Sc", "Sc", "Zn"], "nearest_dopant_A": 1.9}, {"what": "O", "bonded_sites": ["Al", "Sc", "Sc", "Zn"], "nearest_dopant_A": 1.9}]}}, "r²SCAN+rVV10_structure_of_the_wurtzite_phase": {"cell_A": [[9.662, 0.0, 0.0], [0.0, 11.157, 0.0], [0.0, 0.0, 10.036]], "fractional_positions": {"Al": "0.9975 0.0051 0.9996; 0.1609 0.2519 0.0017; 0.9994 0.1637 0.2511; 0.1636 0.4109 0.2490; 0.9936 0.0015 0.5020; 0.1536 0.2533 0.5007; 0.9943 0.1672 0.7507; 0.1586 0.4157 0.7522; 0.0000 0.4983 0.9982; 0.1569 0.9254 0.2581; 0.9961 0.4991 0.5059; 0.1556 0.7528 0.5090; 0.9913 0.6640 0.7464; 0.1592 0.9204 0.7485; 0.3308 0.1739 0.2614; 0.5052 0.4104 0.2589; 0.5102 0.2482 0.4992; 0.3323 0.4944 0.0069; 0.5010 0.7476 0.9984; 0.5063 0.9210 0.2577; 0.5085 0.7512 0.5043; 0.5034 0.9130 0.7460; 0.8357 0.2478 0.0017; 0.6697 0.1614 0.2577; 0.6741 0.9979 0.5039; 0.8344 0.2491 0.5027; 0.6756 0.1624 0.7468; 0.6671 0.5022 0.0025; 0.8356 0.7493 0.9971; 0.8367 0.9201 0.2529; 0.6785 0.5036 0.4983; 0.8357 0.7516 0.5037; 0.6747 0.6755 0.7526; 0.8396 0.9159 0.7480", "Sc": "0.1508 0.7516 0.9903; 0.3310 0.0005 0.0050; 0.5043 0.2545 0.0013; 0.3327 0.9959 0.4849; 0.3280 0.1668 0.7359; 0.5096 0.4184 0.7385; 0.3280 0.6712 0.2418; 0.3275 0.4962 0.4865; 0.3316 0.6666 0.7462; 0.6727 0.9947 0.9930; 0.8393 0.4141 0.2388; 0.6698 0.6734 0.2438", "Zn": "0.9886 0.6636 0.2600; 0.8504 0.4069 0.7602", "N": "0.9997 0.0028 0.1910; 0.1641 0.2466 0.1936; 0.9972 0.1637 0.4405; 0.1462 0.4106 0.4357; 0.9986 0.0039 0.6907; 0.1461 0.2565 0.6886; 0.9985 0.1689 0.9423; 0.1661 0.4158 0.9438; 0.0191 0.5026 0.1830; 0.9981 0.6648 0.4583; 0.1459 0.9108 0.4428; 0.0068 0.5046 0.6928; 0.1499 0.7570 0.7019; 0.9821 0.6553 0.9339; 0.1544 0.9271 0.9362; 0.3316 0.0039 0.2249; 0.5026 0.2455 0.2116; 0.3305 0.1844 0.4541; 0.5200 0.4135 0.4520; 0.3325 0.9841 0.6942; 0.5163 0.2417 0.6883; 0.3231 0.1749 0.9438; 0.5013 0.4310 0.9436; 0.3361 0.4837 0.2048; 0.4965 0.7666 0.1857; 0.3310 0.6838 0.4553; 0.5192 0.9106 0.4447; 0.3222 0.4897 0.6909; 0.5149 0.7511 0.6921; 0.3361 0.6596 0.9627; 0.4976 0.9041 0.9332; 0.6682 0.0003 0.2019; 0.8332 0.2333 0.1911; 0.6715 0.1620 0.4465; 0.8345 0.4154 0.4511; 0.6709 0.9962 0.6970; 0.8334 0.2407 0.6888; 0.6793 0.1702 0.9344; 0.8314 0.4147 0.9643; 0.6541 0.4963 0.1897; 0.8408 0.7652 0.1826; 0.6713 0.6669 0.4510; 0.8349 0.9157 0.4444; 0.8337 0.7532 0.6928; 0.6681 0.6668 0.9446; 0.8504 0.9094 0.9354", "O": "0.1635 0.7742 0.1929; 0.6761 0.5214 0.6843"}}, "run_times": ["one phase's search with PET-MAD, and its r²SCAN+rVV10 relaxations in our DFT code, 6 runs (96 atoms): 526 to 1,535 s each on 8 vCPUs (Intel Xeon).", "one route's r²SCAN+rVV10 relaxations and elastic bands in our DFT code, with starts and steps from PET-MAD (96 atoms): 1,334 s on 8 vCPUs (Intel Xeon).", "r²SCAN+rVV10 single points in our DFT code, with a search for lower electronic states and Bader charges (96 atoms): 775 s on 8 vCPUs (Intel Xeon).", "the phases, bands and saddle relaxed again in r²SCAN, in our DFT code, with steps from PET-MAD (96 atoms): 843 s on 8 vCPUs (Intel Xeon).", "r²SCAN single points in our DFT code, with a search for lower electronic states (96 atoms): 261 s on 8 vCPUs (Intel Xeon).", "the phases, bands and saddle relaxed again in PBEsol, in our DFT code, with steps from PET-MAD (96 atoms): 708 s on 8 vCPUs (Intel Xeon).", "PBEsol single points in our DFT code, with a search for lower electronic states (96 atoms): 238 s on 8 vCPUs (Intel Xeon).", "the phases, bands and saddle relaxed again in LDA, in our DFT code, with steps from PET-MAD (96 atoms): 1,439 s on 8 vCPUs (Intel Xeon).", "LDA single points in our DFT code, with a search for lower electronic states (96 atoms): 137 s on 8 vCPUs (AMD EPYC).", "HSE06 single points in our DFT code, with a search for lower electronic states (96 atoms): 38 s on one H100."]}